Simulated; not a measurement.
{"formula": "AsSe", "space_group": "P-3m1", "property": "optical response and colour of a metal", "method": {"name": "r²SCAN+rVV10", "program": "dft", "known_error": "In our tests on 21 metals, its reflectance near 633 nm missed the measured one by 4 percentage points in the median, but by 19 to 28 in copper, TiN and AuAl₂, and in an earlier test by 38 in VN."}, "notes": ["The spectrum is that of independent particles, without local fields or spin–orbit coupling. The free electrons' damping isn't calculated, but taken as 0.1 eV. The transitions between bands are smeared by 0.1 eV, and their lifetimes, which would smooth peaks and dips, are left out.", "A reflectance is a flat surface's at normal incidence, and the colour is that of its mirror reflection in daylight. They and ε are means over polarisations. The film is free-standing and has that mean ε, and the sunlight is AM1.5G. The sphere is far smaller than the wavelength, and a value for a range is a mean over photon energy.", "Local fields would change ε most for light polarised perpendicular to its layers."], "caution": "Some of these results are doubtful; see the notes after them.", "structure": {"cell": {"a": 3.76, "c": 22.544}, "sites": [["As", "2c", 0, 0, 0.1303], ["As", "2d", "1/3", "2/3", 0.2856], ["As", "2d", "1/3", "2/3", 0.529], ["Se", "2c", 0, 0, 0.3504], ["Se", "2d", "1/3", "2/3", 0.0658], ["Se", "2d", "1/3", "2/3", 0.7918]], "relaxed_in": "r²SCAN+rVV10", "starting_structure": "a guess, made by putting other elements into a known structure and scaling its cell"}, "values": {"unscreened_plasma_energy_of_free_electrons_eV": null, "polarisation_of_plasmon_and_onset": "none, as they are those of the mean ε", "lowest_plasmon_eV": null, "interband_onset_eV": null, "reflectance_percent": {"450 nm": 68, "550 nm": 62, "633 nm": 59, "650 nm": 59}, "permittivity_at_633_nm": {"ε1": 25, "ε2": 37}, "interband_ε2": {"0.5 eV": 14, "0.75 eV": 11, "1 eV": 15, "1.25 eV": 20, "1.5 eV": 25, "2 eV": 38, "3 eV": 27, "5 eV": 4.5}, "colour_CIELAB": {"L*": 83, "a*": 0, "b*": -5, "C*": 5}, "sunlight_absorbed_by_an_opaque_piece_percent": 42, "daylight_through_a_10_nm_film_percent": 9, "width_of_hyperbolic_range_eV": 0.0, "absorption_of_a_small_sphere_in_water_um2_per_um3": {"400 to 700 nm": 6.0, "700 to 1350 nm": 1.6}, "mean_interband_ε2_from_800_to_2500_nm": 17}, "ground_state": {"method": "r²SCAN+rVV10", "program": "dft", "energy_above_hull_meV_per_atom": 35, "magnetic_order": "none"}, "notes_on_the_results": {"notes": ["In this method it is a semimetal, whose few free carriers depend on how the Fermi level is smeared. Their plasma energy comes out about 0.2 eV, which is too rough to count as a value, and the plasmon gets none either.", "Up to 8 eV, the mean ε₂ of the transitions between bands has a local peak of 47 at 2.5 eV. It is already over 1 at 0.3 eV, the lowest energy that is looked at, so no onset is given.", "At 633 nm, depending on the polarisation, it reflects 62% across c and 53% along c, a contrast of 9 points.", "The absorption of a small sphere of it in water has no strong, clear peak between 0.5 and 5 eV, but rises to 69 μm² per μm³ by 5 eV. The sphere's plasmon needs ε₁ near −3.5 and a small ε₂.", "From 7.58 eV to 8 eV, the highest that is looked at, ε₁ is negative for one polarisation and positive for another, and that is the widest of several such stretches. But to count as hyperbolic it has to be larger in size than ε₂ in both, and no such range is 0.05 eV wide. Within that stretch it comes nearest at 7.77 eV, where ε is −1.0 + 2.6i across c and 0.76 + 1.9i along c.", "The remaining notes are on the crystal's structure and ground state.", "Another structure of this formula, a measured one (COD 9013605) in space group P2_1/c, made of separate As₄Se₄ molecules, lies 30 meV per atom below the crystal.", "The ground state's bands, in r²SCAN+rVV10, touch or overlap only slightly, and that functional can close a real gap."]}, "run_times": {"this_property": ["r²SCAN+rVV10 single point with independent-particle optics (12 atoms, 144 k-points, 78 empty bands): 31 min on 4 vCPUs (AMD EPYC)."]}}